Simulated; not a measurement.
{"formula": "C7H7ClN4O", "space_group": "P-1", "property": "Bader charges", "method": {"name": "r²SCAN+rVV10, with Bader's analysis of the density", "program": "our DFT code", "known_error": "In our tests on over 100 crystals, our DFT code's and VASP's mean charges of an element differed by 0.01 e in the median, and by about 0.3 e at most, in perchlorates, where our DFT code's match a calculation with all the electrons."}, "notes": ["Sites are numbered by element in the order of the structure's list, and are given only where an element's atoms differ by 0.05 e or more.", "A Bader charge is not an oxidation state: in a salt it's usually smaller, and in an alloy it also counts how the atoms share the space.", "Our own script averages the atoms' charges, and gives any maximum of the density on a bond between two like atoms of a non-metal or metalloid to those atoms.", "The remaining notes are on the crystal's structure and ground state.", "In a crystal of molecules, the gap in r²SCAN+rVV10 was typically 35 to 45% narrower than by G₀W₀ in our tests."], "values": {"mean_charges_e": {"C": 0.38, "H": 0.07, "O": -1.14, "N": -0.45, "Cl": -0.21}, "charges_of_unlike_sites_e": {"C1": -0.01, "C2": 0.45, "C3": 0.43, "C4": 0.1, "C5": 0.96, "C6": 0.02, "C7": 0.66, "C8": 0.68, "C9": 0.03, "C10": 0.96, "C11": 0.43, "C12": 0.11, "C13": 0.0, "C14": 0.44, "H1": 0.03, "H2": 0.04, "H3": 0.05, "H4": 0.19, "H5": 0.01, "H6": 0.05, "H7": 0.06, "H8": 0.15, "H9": 0.14, "H10": 0.02, "H11": 0.05, "H12": 0.18, "H13": 0.06, "H14": 0.01, "N1": -0.11, "N2": -0.08, "N3": -0.94, "N4": -0.66, "N5": -0.67, "N6": -0.08, "N7": -0.95, "N8": -0.1}, "mean_basin_volumes_Å3": {"C": 8.9, "H": 6.2, "O": 13.7, "N": 12.9, "Cl": 29.8}}, "structure": {"cell": {"a": 7.498, "b": 9.992, "c": 11.725, "alpha": 106.56, "beta": 94.54, "gamma": 103.6}, "sites": [["C", "2i", 0.0717, 0.3575, 0.0364], ["C", "2i", 0.1134, 0.817, 0.4912], ["C", "2i", 0.1507, 0.2359, 0.0472], ["C", "2i", 0.1647, 0.6908, 0.4601], ["C", "2i", 0.1834, 0.8301, 0.7004], ["C", "2i", 0.225, 0.629, 0.5451], ["C", "2i", 0.2347, 0.6977, 0.6666], ["C", "2i", 0.2787, 0.1633, 0.2028], ["C", "2i", 0.3057, 0.0399, 0.1245], ["C", "2i", 0.3139, 0.1834, 0.3281], ["C", "2i", 0.3401, 0.5162, 0.7199], ["C", "2i", 0.3649, 0.9393, 0.1712], ["C", "2i", 0.3831, 0.4761, 0.831], ["C", "2i", 0.3971, 0.9566, 0.2915], ["H", "2i", 0.0144, 0.335, 0.9423], ["H", "2i", 0.0399, 0.6342, 0.9099], ["H", "2i", 0.0446, 0.132, 0.0171], ["H", "2i", 0.0614, 0.8681, 0.4309], ["H", "2i", 0.1787, 0.4608, 0.0655], ["H", "2i", 0.2643, 0.2259, 0.9955], ["H", "2i", 0.2234, 0.4341, 0.658], ["H", "2i", 0.2627, 0.5282, 0.5123], ["H", "2i", 0.2818, 0.0171, 0.0277], ["H", "2i", 0.2644, 0.4675, 0.879], ["H", "2i", 0.4132, 0.3709, 0.8042], ["H", "2i", 0.4442, 0.8853, 0.3334], ["H", "2i", 0.4593, 0.5297, 0.6721], ["H", "2i", 0.5038, 0.5554, 0.8915], ["O", "2i", 0.2193, 0.2664, 0.1734], ["O", "2i", 0.2903, 0.6522, 0.7563], ["N", "2i", 0.0868, 1.0083, 0.6651], ["N", "2i", 0.1202, 0.0299, 0.7804], ["N", "2i", 0.1268, 0.8817, 0.6119], ["N", "2i", 0.1794, 0.9244, 0.8066], ["N", "2i", 0.2994, 0.2869, 0.4257], ["N", "2i", 0.3461, 0.2443, 0.5194], ["N", "2i", 0.3699, 0.0805, 0.3654], ["N", "2i", 0.3886, 0.1215, 0.4873], ["Cl", "2i", 0.1572, 0.6018, 0.3095], ["Cl", "2i", 0.3989, 0.7872, 0.0711]], "relaxed_in": "r²SCAN+rVV10", "starting_structure": "a measured one from the Crystallography Open Database"}, "ground_state": {"method": "r²SCAN+rVV10", "program": "our DFT code", "energy_above_hull_meV_per_atom": 379, "magnetic_order": "none"}, "notes_on_the_results": {"notes": ["The remaining notes are on the crystal's structure and ground state.", "Its volume ends 8% smaller than in the measured structure from which it began. The calculation leaves out thermal and zero-point expansion."]}, "run_times": {"this_property": ["Our DFT code, r²SCAN+rVV10 single point with Bader charges (80 atoms, 60 k-points): 88 s on 16 vCPUs (Intel Xeon)."]}}